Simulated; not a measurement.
{"series": "A free film of Hf0.5Zr0.5O2 with faces that come from the fluorite cube's {100}, 6 layers of cations thick, at its crystal's own lattice, with 1 × (H2O taken up) on each face of the cell", "what_changes": "the phase and its face", "about": "These values are gathered from the members' own records, and the series may have further members that aren't given here. A pair of members is compared in the methods that have both. The methods disagree on it if two put it in opposite orders, each by more than any stated margin, and it's otherwise too close to tell if one is within that margin. Signs are counted likewise. A percentage is null where the mean size is within the margin. Agreement between methods doesn't show that they're right.", "quantities": [{"quantity": "the mean surface energy of its two faces, against free H2O at 0 K, in J/m²", "methods_and_checks": ["Single points, in VASP unless another code is named, on r²SCAN+rVV10 structures that the learned potential PET-MAD searched, at 0 K with static nuclei. One-shot HSE06 is HSE06's energy and levels on r²SCAN+rVV10's orbitals, without self-consistency. r²SCAN+rVV10's adsorption energies of water, with no vibrations, against 10 heats measured on oxides' powders: 39% off on average (our mark is 25%), and 10 are too large in size; the changes between them are 59% off (mark 50%), and 26 of 33 go the right way. This missed our marks. r²SCAN+rVV10's adsorption energies of water and ammonia, with no vibrations, against 6 from thermal desorption off single faces of TiO2 and MgO: 24% off on average (our mark is 25%), and 5 are too large in size; the changes between them are 40% off (mark 50%), and 6 of 6 go the right way. This met our marks. r²SCAN+rVV10's surface energies with water, against 7 measured on powders: 62% off on average (our mark is 25%), and 0 are too large in size; the changes between them are 92% off (mark 50%), and 13 of 17 go the right way. This missed our marks. A search with twice the effort, from another seed, found a lower form, by over 0.02 J/m², in 3 of 34 films with an ending or moved ions that keep their phase. The largest gain was 0.09 J/m², or 8% of their mean surface energy. The records give the forms so found, but a film with no such start may have missed as much."], "members": [{"member": "antipolar orthorhombic (Pbca), (100)", "note": "The bare film that its change counts from is only metastable, 0.36 J/m² over one that has left the phase, in r²SCAN+rVV10.", "r²SCAN+rVV10": 1.006, "r²SCAN": 0.844, "PBEsol": 0.728, "LDA": 0.706, "one-shot HSE06": 0.802, "HSE06": 0.796}, {"member": "monoclinic (P2₁/c), (001)", "r²SCAN+rVV10": 0.583, "r²SCAN": 0.438, "PBEsol": 0.399, "LDA": 0.371, "one-shot HSE06": 0.431, "HSE06": 0.427}, {"member": "monoclinic (P2₁/c), (010)", "r²SCAN+rVV10": 0.79, "r²SCAN": 0.649, "PBEsol": 0.597, "LDA": 0.574, "one-shot HSE06": 0.642, "HSE06": 0.638}, {"member": "monoclinic (P2₁/c), (100)", "r²SCAN+rVV10": 0.909, "r²SCAN": 0.763, "PBEsol": 0.669, "LDA": 0.663, "one-shot HSE06": 0.736, "HSE06": 0.731}, {"member": "non-polar orthorhombic (Pbcn), (001)", "r²SCAN+rVV10": 0.84, "r²SCAN": 0.697, "PBEsol": 0.62, "LDA": 0.615, "one-shot HSE06": 0.662, "HSE06": 0.658}, {"member": "non-polar orthorhombic (Pbcn), (010)", "note": "A film that we count as having left this phase is 0.30 J/m² lower in r²SCAN+rVV10. Any faces with which it leaves its phase are passed over, so its faces needn't be those that it has at other thicknesses. The bare film that its change counts from is only metastable, 0.08 J/m² over one that has left the phase, in r²SCAN+rVV10.", "r²SCAN+rVV10": 0.599, "r²SCAN": 0.526, "PBEsol": 0.391, "LDA": 0.255, "one-shot HSE06": 0.574, "HSE06": 0.564}, {"member": "non-polar orthorhombic (Pbcn), (100)", "note": "It was cut through a plane of cations, which left at least one face grooved or stepped, with its outer plane only partly filled. Its layers here are equal groups of cations in order of their heights as cut, and one may span two planes. It lies on another cut of the crystal than the one that breaks the fewest bonds, on which it ended higher or left its phase. Like films may lie on either cut, and a difference between them can be mainly due to that. The bare film that its change counts from lies on another cut of the crystal, so that change includes rearranging the film from one cut to the other. The bare film that its change counts from is only metastable, 0.41 J/m² over one that has left the phase, in r²SCAN+rVV10.", "r²SCAN+rVV10": 0.921, "r²SCAN": 0.752, "PBEsol": 0.632, "LDA": 0.679, "one-shot HSE06": 0.661, "HSE06": 0.656}, {"member": "polar orthorhombic (Pca2₁), (001)", "note": "It has left its phase, as it was cut."}, {"member": "polar orthorhombic (Pca2₁), (010)", "note": "The bare film that its change counts from is only metastable, 0.40 J/m² over one that has left the phase, in r²SCAN+rVV10.", "r²SCAN+rVV10": 0.971, "r²SCAN": 0.817, "PBEsol": 0.702, "LDA": 0.681, "one-shot HSE06": 0.784, "HSE06": 0.779}, {"member": "polar orthorhombic (Pca2₁), (100)", "note": "The bare film that its change counts from is only metastable, 0.04 J/m² over one that has left the phase, in r²SCAN+rVV10.", "r²SCAN+rVV10": 0.558, "r²SCAN": 0.408, "PBEsol": 0.35, "LDA": 0.292, "one-shot HSE06": 0.394, "HSE06": 0.39}, {"member": "tetragonal (P4₂/nmc), (001)", "note": "It has left its phase, as it was cut, and its middle fits the polar orthorhombic (Pca2₁) crystal. The bare film that its change counts from is only metastable, 0.13 J/m² over one that has left the phase, in r²SCAN+rVV10."}, {"member": "tetragonal (P4₂/nmc), (110)", "note": "A film that we count as having left this phase is 0.63 J/m² lower in r²SCAN+rVV10. Any faces with which it leaves its phase are passed over, so its faces needn't be those that it has at other thicknesses. The bare film that its change counts from is only metastable, 0.64 J/m² over one that has left the phase, in r²SCAN+rVV10.", "r²SCAN+rVV10": 0.913, "r²SCAN": 0.754, "PBEsol": 0.704, "LDA": 0.688, "one-shot HSE06": 0.753, "HSE06": 0.747}], "agreement": {"margin": 0.02, "all methods": {"on_each_member's_sign": {"agree": 10, "disagree": 0}, "on_each_pair's_order": {"agree": 32, "disagree": 2, "too_close_to_tell": 11}}, "r²SCAN against r²SCAN+rVV10": {"on_each_member's_sign": {"agree": 10, "disagree": 0}, "on_each_pair's_order": {"agree": 41, "disagree": 0, "too_close_to_tell": 4}, "mean_difference": -0.144, "mean_absolute_difference_as_percent_of_the_mean_size": 17.8, "mean_absolute_difference_in_changes_between_members_as_percent_of_their_mean_size": 12.8}, "PBEsol against r²SCAN+rVV10": {"on_each_member's_sign": {"agree": 10, "disagree": 0}, "on_each_pair's_order": {"agree": 39, "disagree": 0, "too_close_to_tell": 6}, "mean_difference": -0.23, "mean_absolute_difference_as_percent_of_the_mean_size": 28.4, "mean_absolute_difference_in_changes_between_members_as_percent_of_their_mean_size": 22.2}, "LDA against r²SCAN+rVV10": {"on_each_member's_sign": {"agree": 10, "disagree": 0}, "on_each_pair's_order": {"agree": 36, "disagree": 1, "too_close_to_tell": 8}, "mean_difference": -0.257, "mean_absolute_difference_as_percent_of_the_mean_size": 31.7, "mean_absolute_difference_in_changes_between_members_as_percent_of_their_mean_size": 25.3}, "one-shot HSE06 against r²SCAN+rVV10": {"on_each_member's_sign": {"agree": 10, "disagree": 0}, "on_each_pair's_order": {"agree": 37, "disagree": 0, "too_close_to_tell": 8}, "mean_difference": -0.165, "mean_absolute_difference_as_percent_of_the_mean_size": 20.4, "mean_absolute_difference_in_changes_between_members_as_percent_of_their_mean_size": 31.2}, "HSE06 against r²SCAN+rVV10": {"on_each_member's_sign": {"agree": 10, "disagree": 0}, "on_each_pair's_order": {"agree": 37, "disagree": 0, "too_close_to_tell": 8}, "mean_difference": -0.17, "mean_absolute_difference_as_percent_of_the_mean_size": 21.1, "mean_absolute_difference_in_changes_between_members_as_percent_of_their_mean_size": 30.9}}}, {"quantity": "the film's energy over the compound's usual crystal, against free H2O at 0 K, in meV per cation", "methods_and_checks": ["Single points, in VASP unless another code is named, on r²SCAN+rVV10 structures that the learned potential PET-MAD searched, at 0 K with static nuclei. One-shot HSE06 is HSE06's energy and levels on r²SCAN+rVV10's orbitals, without self-consistency. r²SCAN+rVV10's adsorption energies of water, with no vibrations, against 10 heats measured on oxides' powders: 39% off on average (our mark is 25%), and 10 are too large in size; the changes between them are 59% off (mark 50%), and 26 of 33 go the right way. This missed our marks. r²SCAN+rVV10's adsorption energies of water and ammonia, with no vibrations, against 6 from thermal desorption off single faces of TiO2 and MgO: 24% off on average (our mark is 25%), and 5 are too large in size; the changes between them are 40% off (mark 50%), and 6 of 6 go the right way. This met our marks. r²SCAN+rVV10's surface energies with water, against 7 measured on powders: 62% off on average (our mark is 25%), and 0 are too large in size; the changes between them are 92% off (mark 50%), and 13 of 17 go the right way. This missed our marks. A search with twice the effort, from another seed, found a lower form, by over 0.02 J/m², in 3 of 34 films with an ending or moved ions that keep their phase. The largest gain was 0.09 J/m², or 8% of their mean surface energy. The records give the forms so found, but a film with no such start may have missed as much."], "members": [{"member": "antipolar orthorhombic (Pbca), (100)", "note": "The bare film that its change counts from is only metastable, 0.36 J/m² over one that has left the phase, in r²SCAN+rVV10.", "r²SCAN+rVV10": 299.0, "r²SCAN": 273.8, "PBEsol": 241.8, "LDA": 221.6, "one-shot HSE06": 275.9, "HSE06": 275.2}, {"member": "monoclinic (P2₁/c), (001)", "r²SCAN+rVV10": 161.8, "r²SCAN": 121.6, "PBEsol": 110.6, "LDA": 103.0, "one-shot HSE06": 119.4, "HSE06": 118.3}, {"member": "monoclinic (P2₁/c), (010)", "r²SCAN+rVV10": 218.3, "r²SCAN": 179.4, "PBEsol": 164.8, "LDA": 158.5, "one-shot HSE06": 177.4, "HSE06": 176.3}, {"member": "monoclinic (P2₁/c), (100)", "r²SCAN+rVV10": 259.6, "r²SCAN": 217.9, "PBEsol": 190.9, "LDA": 189.2, "one-shot HSE06": 210.1, "HSE06": 208.7}, {"member": "non-polar orthorhombic (Pbcn), (001)", "r²SCAN+rVV10": 378.0, "r²SCAN": 311.8, "PBEsol": 328.3, "LDA": 374.7, "one-shot HSE06": 276.7, "HSE06": 277.5}, {"member": "non-polar orthorhombic (Pbcn), (010)", "note": "A film that we count as having left this phase is 0.30 J/m² lower in r²SCAN+rVV10. Any faces with which it leaves its phase are passed over, so its faces needn't be those that it has at other thicknesses. The bare film that its change counts from is only metastable, 0.08 J/m² over one that has left the phase, in r²SCAN+rVV10.", "r²SCAN+rVV10": 292.7, "r²SCAN": 248.3, "PBEsol": 251.1, "LDA": 262.9, "one-shot HSE06": 236.0, "HSE06": 235.5}, {"member": "non-polar orthorhombic (Pbcn), (100)", "note": "It was cut through a plane of cations, which left at least one face grooved or stepped, with its outer plane only partly filled. Its layers here are equal groups of cations in order of their heights as cut, and one may span two planes. It lies on another cut of the crystal than the one that breaks the fewest bonds, on which it ended higher or left its phase. Like films may lie on either cut, and a difference between them can be mainly due to that. The bare film that its change counts from lies on another cut of the crystal, so that change includes rearranging the film from one cut to the other. The bare film that its change counts from is only metastable, 0.41 J/m² over one that has left the phase, in r²SCAN+rVV10.", "r²SCAN+rVV10": 416.0, "r²SCAN": 339.4, "PBEsol": 341.3, "LDA": 403.8, "one-shot HSE06": 286.2, "HSE06": 286.6}, {"member": "polar orthorhombic (Pca2₁), (001)", "note": "It has left its phase, as it was cut.", "r²SCAN+rVV10": 217.9, "r²SCAN": 178.4, "PBEsol": 163.1, "LDA": 152.6, "one-shot HSE06": 174.2, "HSE06": 172.8}, {"member": "polar orthorhombic (Pca2₁), (010)", "note": "The bare film that its change counts from is only metastable, 0.40 J/m² over one that has left the phase, in r²SCAN+rVV10.", "r²SCAN+rVV10": 306.9, "r²SCAN": 280.4, "PBEsol": 249.3, "LDA": 231.5, "one-shot HSE06": 282.6, "HSE06": 281.8}, {"member": "polar orthorhombic (Pca2₁), (100)", "note": "The bare film that its change counts from is only metastable, 0.04 J/m² over one that has left the phase, in r²SCAN+rVV10.", "r²SCAN+rVV10": 186.8, "r²SCAN": 162.9, "PBEsol": 148.0, "LDA": 120.7, "one-shot HSE06": 170.7, "HSE06": 170.0}, {"member": "tetragonal (P4₂/nmc), (001)", "note": "It has left its phase, as it was cut, and its middle fits the polar orthorhombic (Pca2₁) crystal. The bare film that its change counts from is only metastable, 0.13 J/m² over one that has left the phase, in r²SCAN+rVV10.", "r²SCAN+rVV10": 186.5, "r²SCAN": 161.4, "PBEsol": 148.7, "LDA": 125.4, "one-shot HSE06": 171.0, "HSE06": 170.3}, {"member": "tetragonal (P4₂/nmc), (110)", "note": "A film that we count as having left this phase is 0.63 J/m² lower in r²SCAN+rVV10. Any faces with which it leaves its phase are passed over, so its faces needn't be those that it has at other thicknesses. The bare film that its change counts from is only metastable, 0.64 J/m² over one that has left the phase, in r²SCAN+rVV10.", "r²SCAN+rVV10": 343.9, "r²SCAN": 319.8, "PBEsol": 298.7, "LDA": 272.4, "one-shot HSE06": 331.3, "HSE06": 328.7}], "agreement": {"margin": 3.0, "all methods": {"on_each_member's_sign": {"agree": 12, "disagree": 0}, "on_each_pair's_order": {"agree": 56, "disagree": 5, "too_close_to_tell": 5}}, "r²SCAN against r²SCAN+rVV10": {"on_each_member's_sign": {"agree": 12, "disagree": 0}, "on_each_pair's_order": {"agree": 63, "disagree": 1, "too_close_to_tell": 2}, "mean_difference": -39.4, "mean_absolute_difference_as_percent_of_the_mean_size": 14.5, "mean_absolute_difference_in_changes_between_members_as_percent_of_their_mean_size": 19.2}, "PBEsol against r²SCAN+rVV10": {"on_each_member's_sign": {"agree": 12, "disagree": 0}, "on_each_pair's_order": {"agree": 62, "disagree": 1, "too_close_to_tell": 3}, "mean_difference": -52.6, "mean_absolute_difference_as_percent_of_the_mean_size": 19.3, "mean_absolute_difference_in_changes_between_members_as_percent_of_their_mean_size": 13.6}, "LDA against r²SCAN+rVV10": {"on_each_member's_sign": {"agree": 12, "disagree": 0}, "on_each_pair's_order": {"agree": 62, "disagree": 2, "too_close_to_tell": 2}, "mean_difference": -54.3, "mean_absolute_difference_as_percent_of_the_mean_size": 19.9, "mean_absolute_difference_in_changes_between_members_as_percent_of_their_mean_size": 27.7}, "one-shot HSE06 against r²SCAN+rVV10": {"on_each_member's_sign": {"agree": 12, "disagree": 0}, "on_each_pair's_order": {"agree": 60, "disagree": 3, "too_close_to_tell": 3}, "mean_difference": -46.3, "mean_absolute_difference_as_percent_of_the_mean_size": 17.0, "mean_absolute_difference_in_changes_between_members_as_percent_of_their_mean_size": 40.0}, "HSE06 against r²SCAN+rVV10": {"on_each_member's_sign": {"agree": 12, "disagree": 0}, "on_each_pair's_order": {"agree": 58, "disagree": 3, "too_close_to_tell": 5}, "mean_difference": -47.1, "mean_absolute_difference_as_percent_of_the_mean_size": 17.3, "mean_absolute_difference_in_changes_between_members_as_percent_of_their_mean_size": 39.4}}}, {"quantity": "the film's gap, in eV", "methods_and_checks": ["Single points, in VASP unless another code is named, on r²SCAN+rVV10 structures that the learned potential PET-MAD searched, at 0 K with static nuclei. One-shot HSE06 is HSE06's energy and levels on r²SCAN+rVV10's orbitals, without self-consistency. The crystals' ionisation energies in HSE06, one-shot or self-consistent, against 9 from photoemission on oxides and GaN: 7% off on average (our mark is 10%), and 3 are too large in size; the changes between them are 71% off (mark 50%), and 24 of 27 go the right way. This missed our marks. A search with twice the effort, from another seed, found a lower form, by over 0.02 J/m², in 3 of 34 films with an ending or moved ions that keep their phase. The largest gain was 0.09 J/m², or 8% of their mean surface energy. The records give the forms so found, but a film with no such start may have missed as much. With hydrogen on the faces, the levels depend on which of several nearly tied arrangements is lowest. In 33 of our first 94 watered films with several forms, those within 0.1 eV of each other differed by over 0.5 eV in the vacuum's step, and by up to 1.9 eV, or 30% of an ionisation energy. One-shot gaps are wider than self-consistent ones by 10% in TiO2, 32% in CeO2, and within 5% of them in our other compounds that had both."], "members": [{"member": "antipolar orthorhombic (Pbca), (100)", "note": "The bare film that its change counts from is only metastable, 0.36 J/m² over one that has left the phase, in r²SCAN+rVV10.", "r²SCAN+rVV10": 4.44, "one-shot HSE06": 5.7, "HSE06": 5.59}, {"member": "monoclinic (P2₁/c), (001)", "r²SCAN+rVV10": 4.38, "one-shot HSE06": 5.61, "HSE06": 5.51}, {"member": "monoclinic (P2₁/c), (010)", "r²SCAN+rVV10": 4.44, "one-shot HSE06": 5.65, "HSE06": 5.54}, {"member": "monoclinic (P2₁/c), (100)"}, {"member": "non-polar orthorhombic (Pbcn), (001)", "r²SCAN+rVV10": 4.67, "one-shot HSE06": 5.89, "HSE06": 5.79}, {"member": "non-polar orthorhombic (Pbcn), (010)", "note": "A film that we count as having left this phase is 0.30 J/m² lower in r²SCAN+rVV10. Any faces with which it leaves its phase are passed over, so its faces needn't be those that it has at other thicknesses. The bare film that its change counts from is only metastable, 0.08 J/m² over one that has left the phase, in r²SCAN+rVV10.", "r²SCAN+rVV10": 4.12, "one-shot HSE06": 5.4, "HSE06": 5.25}, {"member": "non-polar orthorhombic (Pbcn), (100)", "note": "It was cut through a plane of cations, which left at least one face grooved or stepped, with its outer plane only partly filled. Its layers here are equal groups of cations in order of their heights as cut, and one may span two planes. It lies on another cut of the crystal than the one that breaks the fewest bonds, on which it ended higher or left its phase. Like films may lie on either cut, and a difference between them can be mainly due to that. The bare film that its change counts from lies on another cut of the crystal, so that change includes rearranging the film from one cut to the other. The bare film that its change counts from is only metastable, 0.41 J/m² over one that has left the phase, in r²SCAN+rVV10.", "r²SCAN+rVV10": 5.0, "one-shot HSE06": 6.25, "HSE06": 6.15}, {"member": "polar orthorhombic (Pca2₁), (001)", "note": "It has left its phase, as it was cut.", "r²SCAN+rVV10": 4.44, "one-shot HSE06": 5.67, "HSE06": 5.56}, {"member": "polar orthorhombic (Pca2₁), (010)", "note": "The bare film that its change counts from is only metastable, 0.40 J/m² over one that has left the phase, in r²SCAN+rVV10.", "r²SCAN+rVV10": 4.49, "one-shot HSE06": 5.74, "HSE06": 5.63}, {"member": "polar orthorhombic (Pca2₁), (100)", "note": "The bare film that its change counts from is only metastable, 0.04 J/m² over one that has left the phase, in r²SCAN+rVV10.", "one-shot HSE06": 5.64, "HSE06": 5.53}, {"member": "tetragonal (P4₂/nmc), (001)", "note": "It has left its phase, as it was cut, and its middle fits the polar orthorhombic (Pca2₁) crystal. The bare film that its change counts from is only metastable, 0.13 J/m² over one that has left the phase, in r²SCAN+rVV10.", "r²SCAN+rVV10": 4.38, "one-shot HSE06": 5.64, "HSE06": 5.52}, {"member": "tetragonal (P4₂/nmc), (110)", "note": "A film that we count as having left this phase is 0.63 J/m² lower in r²SCAN+rVV10. Any faces with which it leaves its phase are passed over, so its faces needn't be those that it has at other thicknesses. The bare film that its change counts from is only metastable, 0.64 J/m² over one that has left the phase, in r²SCAN+rVV10.", "r²SCAN+rVV10": 4.16, "one-shot HSE06": 5.45, "HSE06": 5.3}]}, {"quantity": "the crystal's ionisation energy through the film's faces, as their mean, in eV", "methods_and_checks": ["Single points, in VASP unless another code is named, on r²SCAN+rVV10 structures that the learned potential PET-MAD searched, at 0 K with static nuclei. One-shot HSE06 is HSE06's energy and levels on r²SCAN+rVV10's orbitals, without self-consistency. The crystals' ionisation energies in HSE06, one-shot or self-consistent, against 9 from photoemission on oxides and GaN: 7% off on average (our mark is 10%), and 3 are too large in size; the changes between them are 71% off (mark 50%), and 24 of 27 go the right way. This missed our marks. A search with twice the effort, from another seed, found a lower form, by over 0.02 J/m², in 3 of 34 films with an ending or moved ions that keep their phase. The largest gain was 0.09 J/m², or 8% of their mean surface energy. The records give the forms so found, but a film with no such start may have missed as much. With hydrogen on the faces, the levels depend on which of several nearly tied arrangements is lowest. In 33 of our first 94 watered films with several forms, those within 0.1 eV of each other differed by over 0.5 eV in the vacuum's step, and by up to 1.9 eV, or 30% of an ionisation energy. One-shot gaps are wider than self-consistent ones by 10% in TiO2, 32% in CeO2, and within 5% of them in our other compounds that had both."], "members": [{"member": "antipolar orthorhombic (Pbca), (100)", "note": "The bare film that its change counts from is only metastable, 0.36 J/m² over one that has left the phase, in r²SCAN+rVV10.", "r²SCAN+rVV10": 6.97, "one-shot HSE06": 7.73, "HSE06": 7.76}, {"member": "monoclinic (P2₁/c), (001)", "r²SCAN+rVV10": 7.08, "one-shot HSE06": 7.81, "HSE06": 7.81}, {"member": "monoclinic (P2₁/c), (010)", "r²SCAN+rVV10": 6.98, "one-shot HSE06": 7.71, "HSE06": 7.71}, {"member": "monoclinic (P2₁/c), (100)"}, {"member": "non-polar orthorhombic (Pbcn), (001)", "r²SCAN+rVV10": 6.63, "one-shot HSE06": 7.38, "HSE06": 7.4}, {"member": "non-polar orthorhombic (Pbcn), (010)", "note": "A film that we count as having left this phase is 0.30 J/m² lower in r²SCAN+rVV10. Any faces with which it leaves its phase are passed over, so its faces needn't be those that it has at other thicknesses. The bare film that its change counts from is only metastable, 0.08 J/m² over one that has left the phase, in r²SCAN+rVV10.", "r²SCAN+rVV10": 7.65, "one-shot HSE06": 8.41, "HSE06": 8.42}, {"member": "non-polar orthorhombic (Pbcn), (100)", "note": "It was cut through a plane of cations, which left at least one face grooved or stepped, with its outer plane only partly filled. Its layers here are equal groups of cations in order of their heights as cut, and one may span two planes. It lies on another cut of the crystal than the one that breaks the fewest bonds, on which it ended higher or left its phase. Like films may lie on either cut, and a difference between them can be mainly due to that. The bare film that its change counts from lies on another cut of the crystal, so that change includes rearranging the film from one cut to the other. The bare film that its change counts from is only metastable, 0.41 J/m² over one that has left the phase, in r²SCAN+rVV10.", "r²SCAN+rVV10": 6.68, "one-shot HSE06": 7.43, "HSE06": 7.47}, {"member": "polar orthorhombic (Pca2₁), (001)", "note": "It has left its phase, as it was cut."}, {"member": "polar orthorhombic (Pca2₁), (010)", "note": "The bare film that its change counts from is only metastable, 0.40 J/m² over one that has left the phase, in r²SCAN+rVV10.", "r²SCAN+rVV10": 6.88, "one-shot HSE06": 7.63, "HSE06": 7.66}, {"member": "polar orthorhombic (Pca2₁), (100)", "note": "The bare film that its change counts from is only metastable, 0.04 J/m² over one that has left the phase, in r²SCAN+rVV10.", "r²SCAN+rVV10": 7.19, "one-shot HSE06": 7.94, "HSE06": 7.94}, {"member": "tetragonal (P4₂/nmc), (001)", "note": "It has left its phase, as it was cut, and its middle fits the polar orthorhombic (Pca2₁) crystal. The bare film that its change counts from is only metastable, 0.13 J/m² over one that has left the phase, in r²SCAN+rVV10."}, {"member": "tetragonal (P4₂/nmc), (110)", "note": "A film that we count as having left this phase is 0.63 J/m² lower in r²SCAN+rVV10. Any faces with which it leaves its phase are passed over, so its faces needn't be those that it has at other thicknesses. The bare film that its change counts from is only metastable, 0.64 J/m² over one that has left the phase, in r²SCAN+rVV10.", "r²SCAN+rVV10": 7.19, "one-shot HSE06": 7.9, "HSE06": 7.91}]}, {"quantity": "the energy of the change from the bare film, against free H2O at 0 K, in eV for each (H2O taken up)", "methods_and_checks": ["Single points, in VASP unless another code is named, on r²SCAN+rVV10 structures that the learned potential PET-MAD searched, at 0 K with static nuclei. One-shot HSE06 is HSE06's energy and levels on r²SCAN+rVV10's orbitals, without self-consistency. r²SCAN+rVV10's adsorption energies of water, with no vibrations, against 10 heats measured on oxides' powders: 39% off on average (our mark is 25%), and 10 are too large in size; the changes between them are 59% off (mark 50%), and 26 of 33 go the right way. This missed our marks. r²SCAN+rVV10's adsorption energies of water and ammonia, with no vibrations, against 6 from thermal desorption off single faces of TiO2 and MgO: 24% off on average (our mark is 25%), and 5 are too large in size; the changes between them are 40% off (mark 50%), and 6 of 6 go the right way. This met our marks. r²SCAN+rVV10's surface energies with water, against 7 measured on powders: 62% off on average (our mark is 25%), and 0 are too large in size; the changes between them are 92% off (mark 50%), and 13 of 17 go the right way. This missed our marks. A search with twice the effort, from another seed, found a lower form, by over 0.02 J/m², in 3 of 34 films with an ending or moved ions that keep their phase. The largest gain was 0.09 J/m², or 8% of their mean surface energy. The records give the forms so found, but a film with no such start may have missed as much."], "members": [{"member": "antipolar orthorhombic (Pbca), (100)", "note": "The bare film that its change counts from is only metastable, 0.36 J/m² over one that has left the phase, in r²SCAN+rVV10.", "r²SCAN+rVV10": -2.034, "r²SCAN": -1.889, "PBEsol": -1.823, "LDA": -2.227, "one-shot HSE06": -1.732, "HSE06": -1.732}, {"member": "monoclinic (P2₁/c), (001)", "r²SCAN+rVV10": -2.227, "r²SCAN": -2.045, "PBEsol": -2.026, "LDA": -2.548, "one-shot HSE06": -1.847, "HSE06": -1.849}, {"member": "monoclinic (P2₁/c), (010)", "r²SCAN+rVV10": -1.488, "r²SCAN": -1.352, "PBEsol": -1.325, "LDA": -1.78, "one-shot HSE06": -1.183, "HSE06": -1.189}, {"member": "monoclinic (P2₁/c), (100)", "r²SCAN+rVV10": -1.978, "r²SCAN": -1.837, "PBEsol": -1.76, "LDA": -2.149, "one-shot HSE06": -1.682, "HSE06": -1.684}, {"member": "non-polar orthorhombic (Pbcn), (001)", "r²SCAN+rVV10": -1.928, "r²SCAN": -1.794, "PBEsol": -1.716, "LDA": -2.088, "one-shot HSE06": -1.623, "HSE06": -1.623}, {"member": "non-polar orthorhombic (Pbcn), (010)", "note": "A film that we count as having left this phase is 0.30 J/m² lower in r²SCAN+rVV10. Any faces with which it leaves its phase are passed over, so its faces needn't be those that it has at other thicknesses. The bare film that its change counts from is only metastable, 0.08 J/m² over one that has left the phase, in r²SCAN+rVV10.", "r²SCAN+rVV10": -1.652, "r²SCAN": -1.444, "PBEsol": -1.5, "LDA": -2.045, "one-shot HSE06": -1.214, "HSE06": -1.223}, {"member": "non-polar orthorhombic (Pbcn), (100)", "note": "It was cut through a plane of cations, which left at least one face grooved or stepped, with its outer plane only partly filled. Its layers here are equal groups of cations in order of their heights as cut, and one may span two planes. It lies on another cut of the crystal than the one that breaks the fewest bonds, on which it ended higher or left its phase. Like films may lie on either cut, and a difference between them can be mainly due to that. The bare film that its change counts from lies on another cut of the crystal, so that change includes rearranging the film from one cut to the other. The bare film that its change counts from is only metastable, 0.41 J/m² over one that has left the phase, in r²SCAN+rVV10.", "r²SCAN+rVV10": -2.475, "r²SCAN": -2.375, "PBEsol": -2.27, "LDA": -2.555, "one-shot HSE06": -2.268, "HSE06": -2.266}, {"member": "polar orthorhombic (Pca2₁), (010)", "note": "The bare film that its change counts from is only metastable, 0.40 J/m² over one that has left the phase, in r²SCAN+rVV10.", "r²SCAN+rVV10": -2.04, "r²SCAN": -1.897, "PBEsol": -1.828, "LDA": -2.227, "one-shot HSE06": -1.74, "HSE06": -1.74}, {"member": "polar orthorhombic (Pca2₁), (100)", "note": "The bare film that its change counts from is only metastable, 0.04 J/m² over one that has left the phase, in r²SCAN+rVV10.", "r²SCAN+rVV10": -2.094, "r²SCAN": -1.9, "PBEsol": -1.901, "LDA": -2.436, "one-shot HSE06": -1.683, "HSE06": -1.685}, {"member": "tetragonal (P4₂/nmc), (001)", "note": "It has left its phase, as it was cut, and its middle fits the polar orthorhombic (Pca2₁) crystal. The bare film that its change counts from is only metastable, 0.13 J/m² over one that has left the phase, in r²SCAN+rVV10.", "r²SCAN+rVV10": -2.172, "r²SCAN": -1.996, "PBEsol": -1.98, "LDA": -2.481, "one-shot HSE06": -1.804, "HSE06": -1.802}, {"member": "tetragonal (P4₂/nmc), (110)", "note": "A film that we count as having left this phase is 0.63 J/m² lower in r²SCAN+rVV10. Any faces with which it leaves its phase are passed over, so its faces needn't be those that it has at other thicknesses. The bare film that its change counts from is only metastable, 0.64 J/m² over one that has left the phase, in r²SCAN+rVV10.", "r²SCAN+rVV10": -2.095, "r²SCAN": -1.908, "PBEsol": -1.896, "LDA": -2.456, "one-shot HSE06": -1.735, "HSE06": -1.741}], "agreement": {"margin": 0.03, "all methods": {"on_each_member's_sign": {"agree": 11, "disagree": 0}, "on_each_pair's_order": {"agree": 46, "disagree": 2, "too_close_to_tell": 7}}, "r²SCAN against r²SCAN+rVV10": {"on_each_member's_sign": {"agree": 11, "disagree": 0}, "on_each_pair's_order": {"agree": 49, "disagree": 0, "too_close_to_tell": 6}, "mean_difference": 0.159, "mean_absolute_difference_as_percent_of_the_mean_size": 7.9, "mean_absolute_difference_in_changes_between_members_as_percent_of_their_mean_size": 12.7}, "PBEsol against r²SCAN+rVV10": {"on_each_member's_sign": {"agree": 11, "disagree": 0}, "on_each_pair's_order": {"agree": 53, "disagree": 0, "too_close_to_tell": 2}, "mean_difference": 0.196, "mean_absolute_difference_as_percent_of_the_mean_size": 9.7, "mean_absolute_difference_in_changes_between_members_as_percent_of_their_mean_size": 7.6}, "LDA against r²SCAN+rVV10": {"on_each_member's_sign": {"agree": 11, "disagree": 0}, "on_each_pair's_order": {"agree": 51, "disagree": 0, "too_close_to_tell": 4}, "mean_difference": -0.255, "mean_absolute_difference_as_percent_of_the_mean_size": 12.7, "mean_absolute_difference_in_changes_between_members_as_percent_of_their_mean_size": 39.5}, "one-shot HSE06 against r²SCAN+rVV10": {"on_each_member's_sign": {"agree": 11, "disagree": 0}, "on_each_pair's_order": {"agree": 48, "disagree": 2, "too_close_to_tell": 5}, "mean_difference": 0.334, "mean_absolute_difference_as_percent_of_the_mean_size": 16.6, "mean_absolute_difference_in_changes_between_members_as_percent_of_their_mean_size": 24.7}, "HSE06 against r²SCAN+rVV10": {"on_each_member's_sign": {"agree": 11, "disagree": 0}, "on_each_pair's_order": {"agree": 48, "disagree": 2, "too_close_to_tell": 5}, "mean_difference": 0.332, "mean_absolute_difference_as_percent_of_the_mean_size": 16.4, "mean_absolute_difference_in_changes_between_members_as_percent_of_their_mean_size": 24.1}}}, {"quantity": "the mean surface stress, in N/m", "methods_and_checks": ["Single points, in VASP unless another code is named, on r²SCAN+rVV10 structures that the learned potential PET-MAD searched, at 0 K with static nuclei. One-shot HSE06 is HSE06's energy and levels on r²SCAN+rVV10's orbitals, without self-consistency. It hasn't been checked against measurements. A search with twice the effort, from another seed, found a lower form, by over 0.02 J/m², in 3 of 34 films with an ending or moved ions that keep their phase. The largest gain was 0.09 J/m², or 8% of their mean surface energy. The records give the forms so found, but a film with no such start may have missed as much."], "members": [{"member": "antipolar orthorhombic (Pbca), (100)", "note": "The bare film that its change counts from is only metastable, 0.36 J/m² over one that has left the phase, in r²SCAN+rVV10.", "r²SCAN+rVV10": -1.19}, {"member": "monoclinic (P2₁/c), (001)", "r²SCAN+rVV10": 0.9}, {"member": "monoclinic (P2₁/c), (010)", "r²SCAN+rVV10": 0.85}, {"member": "monoclinic (P2₁/c), (100)"}, {"member": "non-polar orthorhombic (Pbcn), (001)", "r²SCAN+rVV10": -0.03}, {"member": "non-polar orthorhombic (Pbcn), (010)", "note": "A film that we count as having left this phase is 0.30 J/m² lower in r²SCAN+rVV10. Any faces with which it leaves its phase are passed over, so its faces needn't be those that it has at other thicknesses. The bare film that its change counts from is only metastable, 0.08 J/m² over one that has left the phase, in r²SCAN+rVV10.", "r²SCAN+rVV10": 0.08}, {"member": "non-polar orthorhombic (Pbcn), (100)", "note": "It was cut through a plane of cations, which left at least one face grooved or stepped, with its outer plane only partly filled. Its layers here are equal groups of cations in order of their heights as cut, and one may span two planes. It lies on another cut of the crystal than the one that breaks the fewest bonds, on which it ended higher or left its phase. Like films may lie on either cut, and a difference between them can be mainly due to that. The bare film that its change counts from lies on another cut of the crystal, so that change includes rearranging the film from one cut to the other. The bare film that its change counts from is only metastable, 0.41 J/m² over one that has left the phase, in r²SCAN+rVV10.", "r²SCAN+rVV10": -0.32}, {"member": "polar orthorhombic (Pca2₁), (001)", "note": "It has left its phase, as it was cut."}, {"member": "polar orthorhombic (Pca2₁), (010)", "note": "The bare film that its change counts from is only metastable, 0.40 J/m² over one that has left the phase, in r²SCAN+rVV10.", "r²SCAN+rVV10": -0.82}, {"member": "polar orthorhombic (Pca2₁), (100)", "note": "The bare film that its change counts from is only metastable, 0.04 J/m² over one that has left the phase, in r²SCAN+rVV10.", "r²SCAN+rVV10": -0.83}, {"member": "tetragonal (P4₂/nmc), (001)", "note": "It has left its phase, as it was cut, and its middle fits the polar orthorhombic (Pca2₁) crystal. The bare film that its change counts from is only metastable, 0.13 J/m² over one that has left the phase, in r²SCAN+rVV10."}, {"member": "tetragonal (P4₂/nmc), (110)", "note": "A film that we count as having left this phase is 0.63 J/m² lower in r²SCAN+rVV10. Any faces with which it leaves its phase are passed over, so its faces needn't be those that it has at other thicknesses. The bare film that its change counts from is only metastable, 0.64 J/m² over one that has left the phase, in r²SCAN+rVV10.", "r²SCAN+rVV10": 0.68}]}, {"quantity": "the vacuum's level beside the polarisation's negative face, over that beside its positive one, in eV"}, {"quantity": "the polar shift in the film's middle, as a percentage of the crystal's", "methods_and_checks": ["Single points, in VASP unless another code is named, on r²SCAN+rVV10 structures that the learned potential PET-MAD searched, at 0 K with static nuclei. One-shot HSE06 is HSE06's energy and levels on r²SCAN+rVV10's orbitals, without self-consistency. It hasn't been checked against measurements. A search with twice the effort, from another seed, found a lower form, by over 0.02 J/m², in 3 of 34 films with an ending or moved ions that keep their phase. The largest gain was 0.09 J/m², or 8% of their mean surface energy. The records give the forms so found, but a film with no such start may have missed as much. With hydrogen on the faces, the levels depend on which of several nearly tied arrangements is lowest. In 33 of our first 94 watered films with several forms, those within 0.1 eV of each other differed by over 0.5 eV in the vacuum's step, and by up to 1.9 eV, or 30% of an ionisation energy."], "members": [{"member": "polar orthorhombic (Pca2₁), (001)", "note": "It has left its phase, as it was cut."}, {"member": "polar orthorhombic (Pca2₁), (010)", "note": "The bare film that its change counts from is only metastable, 0.40 J/m² over one that has left the phase, in r²SCAN+rVV10.", "r²SCAN+rVV10": 104.0}, {"member": "polar orthorhombic (Pca2₁), (100)", "note": "The bare film that its change counts from is only metastable, 0.04 J/m² over one that has left the phase, in r²SCAN+rVV10.", "r²SCAN+rVV10": 97.0}]}]}